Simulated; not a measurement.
{"formula": "Zn2SnSiP4", "space_group": "I-4", "property": "lattice thermal conductivity", "of": {"temperature_K": 600}, "method": {"name": "the phonons' Boltzmann equation with three-phonon, four-phonon and isotope scattering, and wave-like tunnelling between branches, on forces from r²SCAN", "program": "The DFT code, phono3py 4.13 and FourPhonon 1.3, with our own scripts for the force constants", "known_error": "In our test of r²SCAN near 300 K on 44 crystals that are bonded in three dimensions, it lay typically 13% above single crystals' measured values and 50% above polycrystals', and one in ten was off by a factor of 2."}, "notes": ["Sn and Si are ordered here on sites with like surroundings, over which a real sample may mix them at random. The conductivity is the ordered model's. Scattering by disorder is left out, so the disordered alloy's may be several times lower, above all where it mixes unlike masses.", "The conductivity is a mean over directions, for the perfect lattice as it is at 0 K, whether or not that survives to this temperature.", "The force constants were fitted to the forces in 178 randomly displaced supercells, with Born charges found by perturbation theory with r²SCAN.", "The strongest bonds set the cubic forces' share, which says little of a loosely held atom.", "The carriers' medians are weighted by the heat that each mode carries, and that of the free path needn't be the product of the other two. These medians follow whichever modes still carry the heat, so more scattering can raise them.", "Branches are counted from the lowest at each wavevector.", "The phonons' mesh has 1,210 wavevectors, and a listed mode's share of the heat is that of all its equivalent wavevectors together. The modes nearest Γ also stand for the longer waves that the mesh misses, so their shares, and those of the lowest frequencies, depend on the mesh.", "Tunnelling between branches is in the conductivity, and is left out of the shares of the heat and of the medians.", "The grains' walls are taken to scatter every phonon. The values by axis within one grain have the bulk crystal's tunnelling.", "An element's sites are numbered in the order in which the structure lists them.", "Wavevectors q are in the reciprocal axes of the conventional cell.", "The values leave out spin–orbit coupling.", "The remaining notes are on the crystal's structure and ground state.", "The gap in r²SCAN is typically 20 to 30% too narrow, by our tests."], "structure": {"cell": {"a": 5.512, "c": 10.9}, "sites": [["Zn", "2a", 0, 0, 0], ["Zn", "2c", 0, 0.5, 0.25], ["Sn", "2b", 0, 0, 0.5], ["Si", "2d", 0, 0.5, 0.75], ["P", "8g", 0.2284, 0.2482, 0.8667]], "relaxed_in": "r²SCAN", "starting_structure": "a calculated one from the Open Quantum Materials Database"}, "values": {"conductivity_W_per_m_K": 12, "conductivity_by_axis_W_per_m_K": {"a": 13, "b": 13, "c": 12}, "isotopically_pure_conductivity_W_per_m_K": 13, "conductivity_in_100_nm_grains_W_per_m_K": 4.5, "conductivity_by_axis_within_one_100_nm_grain_W_per_m_K": {"a": 4.7, "b": 4.7, "c": 4.1}, "frequency_below_which_heat_is_carried_in_100_nm_grains_cm-1": {"50%": 63, "90%": 119}, "percent_of_heat_by_the_lowest_three_branches_in_100_nm_grains": 85, "lattice_thermal_diffusivity_mm2_per_s": 6.5, "isochoric_heat_capacity_MJ_per_m3_K": 1.93, "heat_carriers": {"median_free_path_nm": 210, "median_speed_km_per_s": 3.2, "median_lifetime_ps": 73, "percent_of_heat_capacity_that_carries_half_the_heat": 0.46}, "frequency_below_which_heat_is_carried_cm-1": {"50%": 47, "90%": 78}, "percent_of_heat_by_frequency_cm-1": {"0 to 30": 15, "30 to 40": 20, "40 to 50": 23, "50 to 60": 10, "60 to 70": 13, "70 to 80": 10, "80 to 90": 3, "90 to 100": 1, "over 100": 5}, "percent_of_heat_by_branch": {"1": 37, "2": 29, "3": 28, "4": 0, "5": 0, "6": 1, "7 to 24": 4}, "modes_that_carry_the_most_heat": [{"branch": 3, "at": "q = (1/11, 0, 0)", "equivalent_wavevectors": 4, "frequency_cm-1": 31, "speed_km_per_s": 5.6, "lifetime_ps": 210, "percent_of_heat": 7.6}, {"branch": 3, "at": "q = (1/11, 0, 1/5)", "equivalent_wavevectors": 8, "frequency_cm-1": 50, "speed_km_per_s": 5.7, "lifetime_ps": 82, "percent_of_heat": 5.8}, {"branch": 1, "at": "q = (1/11, 0, 1/5)", "equivalent_wavevectors": 8, "frequency_cm-1": 23, "speed_km_per_s": 2.7, "lifetime_ps": 220, "percent_of_heat": 3.5}, {"branch": 3, "at": "q = (0, 0, 1/5)", "equivalent_wavevectors": 2, "frequency_cm-1": 34, "speed_km_per_s": 5.5, "lifetime_ps": 150, "percent_of_heat": 3.1}, {"branch": 1, "at": "q = (1/11, 0, 0)", "equivalent_wavevectors": 4, "frequency_cm-1": 21, "speed_km_per_s": 3.7, "lifetime_ps": 180, "percent_of_heat": 2.8}, {"branch": 3, "at": "q = (1/11, 1/11, 0)", "equivalent_wavevectors": 4, "frequency_cm-1": 47, "speed_km_per_s": 5.7, "lifetime_ps": 78, "percent_of_heat": 2.7}, {"branch": 3, "at": "q = (1/11, 1/11, 1/5)", "equivalent_wavevectors": 8, "frequency_cm-1": 62, "speed_km_per_s": 5.8, "lifetime_ps": 35, "percent_of_heat": 2.3}, {"branch": 2, "at": "q = (1/11, 0, 0)", "equivalent_wavevectors": 4, "frequency_cm-1": 22, "speed_km_per_s": 3.8, "lifetime_ps": 130, "percent_of_heat": 2.3}], "heat_capacity_weighted_anharmonic_linewidth_percent_of_frequency": 1.9, "cubic_forces_at_classical_thermal_displacements_percent_of_harmonic": 22, "four_phonon_percent_of_heat_carrying_phonons_scattering": 14, "tunnelling_percent_of_conductivity": 1}, "ground_state": {"method": "r²SCAN", "program": "dft", "energy_above_hull_meV_per_atom": 9, "magnetic_order": "none"}, "notes_on_the_results": {"notes": ["The conductivity would be 17% higher without four-phonon scattering, and unchanged in the relaxation-time approximation.", "Our own correction for the longest sound waves, which phono3py's mesh samples poorly, gives 16% of the conductivity.", "By the fitted force constants, the lowest optical mode at Γ is 97 cm⁻¹, moving the atoms mostly perpendicular to c, with 58% of its kinetic energy on Zn (45% on Zn2 and 13% on Zn1), 20% on Sn and 19% on P; and the lowest mode of the waves that double the cell, at q = (1/2, 1/2, 0), is 70 cm⁻¹, moving the atoms mostly perpendicular to c, with 50% of its kinetic energy on Sn, 30% on Zn (30% on Zn1) and 20% on P.", "A separate calculation of its harmonic spectrum, by frozen waves, found no imaginary mode at its own wavevectors."]}, "run_times": {"this_property": ["Drawing of randomly displaced supercells: 2 s on 4 vCPUs (AMD EPYC).", "r²SCAN single point, 76 runs: from 6 s to 15 s (both of those: 40 atoms, 9 k-points) on 16 vCPUs (AMD EPYC), summing to 12 min.", "r²SCAN single point, 106 runs: from 11 s (24 atoms, 9 k-points) to 23 s (40 atoms, 2×2×2 k-mesh) on 4 vCPUs (AMD EPYC), summing to 32 min.", "r²SCAN DFPT permittivity and Born charges with their ground state (8 atoms, 5×5×5 k-mesh, further k-points of its own for the field's response): 38 s on 4 vCPUs (AMD EPYC 9R45).", "phono3py and FourPhonon, phonon Boltzmann transport with three-phonon scattering and randomly sampled four-phonon processes, after a fit of force constants to given forces (8 atoms, 1,210 three-phonon q-points): 2.6 min on 16 vCPUs (AMD EPYC).", "Together these used 6.1 vCPU-hours."]}}